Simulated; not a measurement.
{"formula": "CaPt2O6", "space_group": "P-31m", "property": "band gap", "method": {"name": "HSE06, without phonons or spin–orbit coupling", "program": "dft", "known_error": "In our tests HSE06 and r²SCAN disagreed on which magnets are half-metals, as on Co₂MnSi and Co₂FeSi, and we have no test of one spin's gap against measurement."}, "notes": ["HSE06 exaggerates a metal's splitting of the spins, and can make a half-metal of one that really has no such gap, or no moments.", "The calculation keeps the crystal's symmetry, so it could miss a gap that needs orbitals or charges to order, or atoms to pair.", "Spin–orbit coupling, which is left out, can open a gap in a partly filled 4d or 5d shell.", "The remaining notes are on the crystal's structure and ground state.", "Without a U, r²SCAN can turn an insulating oxide or halide with moments into a metal.", "The magnetic orders were compared without spin–orbit coupling, which is strong on Pt, and can change which is lowest.", "r²SCAN can give a metal moments that are too large, or that the real one lacks, and can choose the wrong order."], "caution": "The crystal's structure or ground state is in some doubt; see the notes after the results.", "values": {"band_gap_eV": 0.0, "gap_of_one_spin_eV": 3.75, "sizes_of_the_largest_moments_within_atomic_spheres_μB": {"Pt": 0.32, "O": 0.18}}, "structure": {"cell": {"a": 5.222, "c": 4.921}, "sites": [["Ca", "1a", 0, 0, 0], ["Pt", "2d", "1/3", "2/3", 0.5], ["O", "6k", 0.3639, 0, 0.2847]], "relaxed_in": "r²SCAN", "starting_structure": "a calculated one from the Alexandria database"}, "ground_state": {"method": "r²SCAN", "program": "dft", "energy_above_hull_meV_per_atom": 80, "band_gap_eV": 0.0, "band_gap_with_spin_orbit_eV": 0.0, "magnetic_order": "ferromagnetic"}, "notes_on_the_results": {"notes": ["The bands touch, cross or nearly do, so any gap is under 0.05 eV.", "The band edges aren't followed once the gap has closed, so how far the bands overlap or have crossed is unknown.", "It is a half-metal in HSE06: the majority spin has a gap of 3.75 eV, with the Fermi level about 0.7 eV above the gap's lower edge.", "In r²SCAN it is a half-metal too.", "The remaining notes are on the crystal's structure and ground state.", "The Pt ions lie on a symmetry axis and, by a rough count from the net moment, may have their d level partly filled. Uniform strains that split it led to no clearly lower state, but no run started from a Jahn–Teller distortion that alternates from ion to ion. So r²SCAN could have missed a gap that needs such a distortion, or an order of the orbitals or charges.", "Spin–orbit coupling takes the ground state's density of states at the Fermi level from 0.63 to 0.79 per eV per atom. So large a change may come from a sharp peak, and is then unreliable."]}, "run_times": {"this_property": ["HSE06 single point with band energies, 2 runs (9 atoms, 150 k-points, bands at 12 k-points, spin-polarised): 41 to 49 s each on 16 vCPUs (AMD EPYC).", "PBEsol+U single point, 6 runs (9 atoms, 3×3×3 k-mesh, spin-polarised): 6 to 8 s each on 4 vCPUs (AMD EPYC), summing to 41 s.", "PBEsol+U search for the lowest filling of the orbitals (9 atoms, 3×3×3 k-mesh, spin-polarised, light settings): 5 s on 4 vCPUs (AMD EPYC).", "Together these used 27 vCPU-minutes."]}}